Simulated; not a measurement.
{"formula": "EuCu3Mn4O12", "space_group": "Im-3", "property": "relaxed structure and formation energy", "method": {"name": "r²SCAN+U (U = 3 eV on Cu and 1.7 eV on Mn)", "program": "dft", "known_error": "On oxides, oxysalts and halides of mono- and divalent Cu in our tests, each left out of the fit of its elements' energies, it missed measured formation enthalpies by 0.02 eV per atom on average. Its competing phases and elements may have used one too. Put on one zero, their energies agreed within 0.13 meV per atom in nine of ten, but about one magnetic run in fifty ended in another state."}, "notes": ["A learned potential took the relaxation's first steps, and DFT finished it. No distortion of lower symmetry was looked for, except any that an order of spins or orbitals brings, so the crystal may be unstable against one.", "The hull is built from a list of measured and predicted phases of these elements, in the same method. Most of those were relaxed by a learned potential and then loosely by DFT, which in a few left the potential's cell as it was.", "The energies of the metals with a U, and of O₂, F₂ and Cl₂, each have a shift that is fitted to measured formation enthalpies.", "The states at the Fermi level are averaged over about 0.1 eV.", "Our list of phases has no other structure of this formula, so none was compared.", "r²SCAN puts Eu's filled 4f levels too high, which narrows the gap of a compound of divalent Eu or closes it, and its volume can be 5% too small. It also binds trivalent Eu too weakly, by about 0.6 eV for each Eu atom beyond its usual error, in our test against measurement.", "r²SCAN+U can choose the wrong magnetic order, or give one to a crystal that really has none."], "caution": "Some of these results are doubtful; see the notes after them.", "values": {"formation_energy_eV_per_atom": -1.777, "energy_above_hull_meV_per_atom": 0, "band_gap_eV": 0.0, "states_at_fermi_level_per_eV_per_atom": 0.34, "unenhanced_sommerfeld_coefficient_mJ_per_K2_per_mol_of_atoms": 0.8, "density_g_per_cm3": 6.51, "volume_Å3_per_atom": 9.62, "magnetic_order": "ferrimagnetic", "kind_of_order_is_decided_in_this_method": false, "net_moment_μB_per_formula_unit": 3.63, "dimensions_of_bonding": 3, "is_polar": false, "nearest_neighbours_Å": {"Mn–O": 1.92, "Cu–O": 1.96, "Eu–O": 2.55}, "neighbours": {"Eu": "12 O at 2.55 Å [EuO₁₂ icosahedron]", "Cu": "8 O (4 at 1.96 and 4 at 2.74 Å) [CuO₄ square, angles 84 to 96°; 4 more O at 3.19 Å]", "Mn": "6 O at 1.92 Å [MnO₆ octahedron]", "O": "2 Mn at 1.92 Å, 2 Cu at 1.96 and 2.74 Å and 1 Eu at 2.55 Å"}, "shortest_distances_of_other_pairs_Å": {"Eu–Mn": 3.15, "Cu–Mn": 3.15, "Eu–Cu": 3.64, "Cu–Cu": 3.64, "Mn–Mn": 3.64}, "lowest_mixture_of_other_formulas": [{"formula": "EuMn2O5", "space_group": "Pbam", "share_of_atoms": 0.4, "formation_energy_eV_per_atom": -2.438, "structure_is_from": "the Materials Project"}, {"formula": "CuO", "space_group": "C2/c", "share_of_atoms": 0.3, "formation_energy_eV_per_atom": -0.813, "structure_is_from": "the Materials Project"}, {"formula": "MnO2", "space_group": "P4_2/mnm", "share_of_atoms": 0.3, "formation_energy_eV_per_atom": -1.836, "structure_is_from": "the Materials Project"}], "energy_above_that_mixture_meV_per_atom": -7}, "structure": {"cell": {"a": 7.273}, "sites": [["Eu", "2a", 0, 0, 0], ["Cu", "6b", 0, 0.5, 0.5], ["Mn", "8c", 0.25, 0.25, 0.25], ["O", "24g", 0, 0.1807, 0.3002]], "relaxed_in": "r²SCAN+U (U = 3 eV on Cu and 1.7 eV on Mn)", "before_relaxation": {"source": "a calculated one from the Materials Project", "space_group": "Im-3", "cell": {"a": 7.442}, "sites": [["Eu", "2a", 0, 0, 0], ["Cu", "6b", 0, 0.5, 0.5], ["Mn", "8c", 0.25, 0.25, 0.25], ["O", "24g", 0, 0.1707, 0.3078]]}}, "notes_on_the_results": {"notes": ["The formation energy is relative to distorted bcc Eu (antiferromagnetic in r²SCAN), Cu's fitted energy, Mn's fitted energy and O₂'s fitted energy.", "The relaxed crystal is itself among the listed phases, one from the Materials Project, and the Materials Project or the COD lists a sample in its space group.", "Its Eu has a moment of about 6 μB, which marks it as trivalent, or nearly so. The real trivalent ion has no moment in its ground state, since its orbital moment, which is left out here, cancels its spin. r²SCAN+U also puts its one empty majority-spin 4f level at or just above the Fermi level, which closes any real gap or makes it far too narrow.", "The magnetic order is undecided, since the states that were compared may fill their orbitals differently.", "Occupations of the d shells' natural orbitals, out of 1 for each spin, with U = 3 eV on Cu and 1.7 eV on Mn: Cu, majority 1.00 × 3, 0.99, 0.98 and minority 1.00, 0.99 × 2, 0.98, 0.37; Mn, majority 0.99 × 3, 0.55 × 2 and minority 0.28 × 2, 0.13, 0.11 × 2.", "The electrons with a U may settle in several states, and this is the lowest that a search found in this cell.", "The crystal comes out as a metal with its U, which suits insulators: a U favours moments, and an order of charges or orbitals that would open a gap can be missed."]}, "run_times": {"relaxation_and_ground_state": ["r²SCAN+U single point, 8 runs (20 atoms, spin-polarised): from 31 s (4×4×4 k-mesh) to 70 s (6×6×6 k-mesh, light settings) on 4 vCPUs (AMD EPYC), summing to 6.0 min.", "r²SCAN+U single point, 8 runs (spin-polarised): from 24 s (20 atoms, 5×5×5 k-mesh, light settings) to 88 s (40 atoms, 108 k-points, light settings) on 16 vCPUs, summing to 6.0 min.", "r²SCAN+U search for the lowest filling of the orbitals, 2 runs (20 atoms, 3×3×3 k-mesh, spin-polarised, light settings): 45 s to 7.3 min each on 4 vCPUs (AMD EPYC).", "r²SCAN+U single point, 10 runs (20 atoms, spin-polarised): from 14 s (3×3×3 k-mesh, light settings) to 36 s (4×4×4 k-mesh) on 4 vCPUs (AMD EPYC), summing to 4.7 min.", "r²SCAN+U single point, 34 runs (spin-polarised): from 7 s (20 atoms, 5×5×5 k-mesh, light settings) to 2.2 min (20 atoms, 6×6×6 k-mesh, light settings) on 16 vCPUs (AMD EPYC), summing to 16 min.", "r²SCAN+U relaxation, 2 runs (20 atoms, 6×6×6 k-mesh, spin-polarised, 6 steps): 79 s to 2.2 min each on 16 vCPUs (AMD EPYC).", "r²SCAN+U relaxation, 7 runs (20 atoms, spin-polarised): from 28 s (192 k-points, 6 steps) to 53 s (500 k-points, 4 steps) on 16 vCPUs (AMD EPYC), summing to 4.8 min.", "r²SCAN+U single point with band energies, 2 runs (20 atoms, 8×8×8 k-mesh, spin-polarised): 38 s (bands at 92 k-points) and 61 s (bands at 250 k-points) on 16 vCPUs (AMD EPYC).", "Together these used 9.8 vCPU-hours."]}}